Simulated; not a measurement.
{"formula": "CuInO2", "space_group": "R-3m", "property": "the electronic and static permittivities, Born charges and optical vibrations at Γ", "method": {"name": "the dielectric response, starting from the crystal as relaxed in HSE06", "program": "our DFT code", "run_in": "HSE06", "as_run": ["Our DFT code calculated the response to a field and the vibrations at Γ by perturbation theory in HSE06, for the relaxed crystal."], "by_quantity": ["birefringence: HSE06, of the electrons alone, at long wavelengths; in size", "refractive index: HSE06, of the electrons alone, at long wavelengths"], "in_general": "Perturbation theory gives the electronic permittivity and, except in most magnets, the Born charges. Where it can't take the ground state's functional, another stands in. Harmonic vibrations give the ions' part. Against measurements, r²SCAN's electronic permittivity was typically 5% off (HSE06's 2%), at worst 31% high or 66% low, and the top frequency 3%. Across 120 crystals, r²SCAN's static permittivity was typically 4% off below 20, and 21% above. Our DFT code gives the electrons' response and force constants. A repeat uses VASP. Our own scripts take slopes where runs give only forces or Berry phases, impose symmetry and sum rules, find the modes, and apply Gonze and Lee's formulas."}, "notes": ["Our DFT code calculated the response to a field and the vibrations at Γ by perturbation theory in HSE06, for the relaxed crystal."], "structure": {"cell": {"a": 3.31, "c": 17.341}, "sites": [["Cu", "3a", 0, 0, 0], ["In", "3b", 0, 0, 0.5], ["O", "6c", 0, 0, 0.106]], "relaxed_in": "HSE06", "starting_structure": "a measured one from the Crystallography Open Database"}, "values": {"electronic_permittivity": 4.34, "static_permittivity": 7.7, "refractive_index": 2.084, "birefringence": 0.171, "lowest_optical_vibration_at_Γ_in_cm⁻¹": 126, "highest_vibration_at_Γ_without_the_longitudinal_shift_in_cm⁻¹": 675, "highest_vibration_at_Γ_with_the_longitudinal_shift_in_cm⁻¹": 721}, "notes_on_the_results": {"notes": ["Electronic permittivity ε∞, with the ions held: 4.58 in the plane of a and b and 3.87 along c, with a mean of 4.34. Well below the gap and above the vibrations, the mean gives a refractive index of 2.084, and the birefringence is 0.171, with the lower index for a field along c.", "Born charges in e, as means over directions: Cu +0.71 (principal values +0.30, +0.30 and +1.54), In +3.27 (principal values +2.70, +3.55 and +3.55), O −1.99.", "Static permittivity, with the ions free and the cell held: 8.57 in the plane of a and b and 5.98 along c, with a mean of 7.71. Of the 3.36 that the ions add to the mean, 2.45 comes from the vibration at 372 cm⁻¹ (kinetic energy 83% O and 15% In) and 0.49 from that at 611 cm⁻¹ (78% O and 21% Cu). The lowest vibration that adds 0.1 or more is at 126 cm⁻¹ (68% Cu and 31% In), and adds 0.21. The polar vibrations' mean frequency, weighted by what each adds and taken over inverse squares, is 310 cm⁻¹.", "Optical vibrations at Γ, without the longitudinal shift, in cm⁻¹: 126* (×2), 274*, 343 (×2), 372* (×2), 611*, 675. Those marked * are infrared-active. The lowest one's kinetic energy is 68% Cu and 31% In, and the highest one's 100% O. With the field that a long polar wave brings, the highest frequency in any direction is 721 cm⁻¹, and that vibration's kinetic energy is 82% O and 15% Cu."]}, "run_times": {"this_calculation": ["Our DFT code, HSE06 DFPT Γ-point phonons with their ground state (4 atoms, 500 k-points): 2.4 min on 16 vCPUs (AMD EPYC).", "Our DFT code, HSE06 single point (4 atoms, 196 k-points): 15 s on 16 vCPUs (Intel Xeon).", "Our DFT code, HSE06 DFPT permittivity and Born charges with their ground state (4 atoms, 196 k-points, 256-point k-mesh for the field's response in a reduced basis, 4×4×4 k-mesh for the exact exchange in that response): 6.0 min on 16 vCPUs (AMD EPYC).", "Together these used 2.3 vCPU-hours."]}}